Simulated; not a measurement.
{"formula": "MnGa2Se2S2", "space_group": "P1", "property": "band gap", "method": {"name": "HSE06, without phonons or spin–orbit coupling", "program": "dft", "known_error": "In our tests on eight chalcogenides of divalent manganese, HSE06 missed the measured gap by 0.3 eV on average, and was about 1 eV too narrow in the one oxide."}, "notes": ["Whether the gap is direct is judged in the zone of the magnetic cell, which is twice as large as the crystal's primitive cell and folds its bands.", "Excitations within a partly filled d shell can absorb light far below this gap.", "The remaining notes are on the crystal's structure and ground state.", "r²SCAN can choose the wrong magnetic order, or give one to a crystal that really has none."], "values": {"band_gap_eV": 3.0, "gap_type": "indirect, but nearly direct", "least_direct_gap_eV": 3.01}, "structure": {"cell": {"a": 5.564, "b": 5.599, "c": 6.543, "alpha": 114.47, "beta": 114.74, "gamma": 90.1}, "sites": [["Mn", "1a", 0, 0, 0], ["Ga", "1a", 0.259, 0.7622, 0.4985], ["Ga", "1a", 0.4981, 0.5199, 0.9971], ["Se", "1a", 0.1149, 0.1455, 0.726], ["Se", "1a", 0.8683, 0.4003, 0.2699], ["S", "1a", 0.387, 0.8766, 0.2546], ["S", "1a", 0.6096, 0.6309, 0.7425]], "relaxed_in": "r²SCAN", "starting_structure": "a calculated one from the Open Quantum Materials Database"}, "ground_state": {"method": "r²SCAN", "program": "dft", "energy_above_hull_meV_per_atom": 5, "band_gap_eV": 2.27, "magnetic_order": "antiferromagnetic"}, "run_times": {"this_property": ["HSE06 single point with band energies (14 atoms, 24 k-points, bands at 6 k-points, spin-polarised): 1.8 min on 16 vCPUs (AMD EPYC)."]}}